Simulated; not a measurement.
{"formula": "VNi2P2", "space_group": "P-3m1", "property": "optical response and colour of a metal", "method": {"name": "r²SCAN", "program": "dft", "known_error": "In our tests on 21 metals, its reflectance near 633 nm missed the measured one by 4 percentage points in the median, but by 19 to 28 in copper, TiN and AuAl₂, and in an earlier test by 38 in VN."}, "notes": ["The spectrum is that of independent particles, without local fields or spin–orbit coupling. The free electrons' damping isn't calculated, but taken as 0.1 eV. The transitions between bands are smeared by 0.1 eV, and their lifetimes, which would smooth peaks and dips, are left out.", "A reflectance is a flat surface's at normal incidence, and the colour is that of its mirror reflection in daylight. They and ε are means over polarisations. The film is free-standing and has that mean ε, and the sunlight is AM1.5G. The sphere is far smaller than the wavelength, and a value for a range is a mean over photon energy.", "These are the figures of the magnetic order that is given, and can change much with that order. The plasma energy and colour can be far off if the moments are false. Its magnetic order, with its orbitals, has less symmetry than the structure, and so adds to any difference between polarisations. Domains, or warmth, would average that part out.", "The lowest plasmon is taken as the first energy at which ε₁ rises through zero with an ε₂ under 2, or under 5 if that zero is sharp. The strongest peak of energy loss can lie far higher. Over 8 eV ε₁ often grazes zero, so the plasmon can be many eV wide, and another zero could have counted. Its energy hasn't been tested against measurement.", "The remaining notes are on the crystal's structure and ground state.", "r²SCAN can give a metal moments that are too large, or that the real one lacks, and can choose the wrong order."], "caution": "The crystal's structure or ground state is in some doubt; see the notes after the results.", "values": {"unscreened_plasma_energy_of_free_electrons_eV": 3.52, "polarisation_of_plasmon_and_onset": "along c", "lowest_plasmon_eV": 8.8, "interband_onset_eV": null, "reflectance_percent": {"450 nm": 48, "550 nm": 50, "633 nm": 51, "650 nm": 52}, "permittivity_at_633_nm": {"ε1": 0.67, "ε2": 18}, "interband_ε2": {"0.5 eV": 52, "0.75 eV": 32, "1 eV": 30, "1.25 eV": 27, "1.5 eV": 21, "2 eV": 18, "3 eV": 14, "5 eV": 8.2}, "colour_CIELAB": {"L*": 76, "a*": 1, "b*": 2, "C*": 2}, "sunlight_absorbed_by_an_opaque_piece_percent": 44, "daylight_through_a_10_nm_film_percent": 27, "width_of_hyperbolic_range_eV": null, "absorption_of_a_small_sphere_in_water_um2_per_um3": {"400 to 700 nm": 16, "700 to 1350 nm": 5.8}, "mean_interband_ε2_from_800_to_2500_nm": 30}, "structure": {"cell": {"a": 3.638, "c": 5.583}, "sites": [["V", "1a", 0, 0, 0], ["Ni", "2d", "1/3", "2/3", 0.3487], ["P", "2d", "1/3", "2/3", 0.7506]], "relaxed_in": "r²SCAN", "starting_structure": "a calculated one from the Alexandria database"}, "ground_state": {"method": "r²SCAN", "program": "dft", "energy_above_hull_meV_per_atom": 68, "magnetic_order": "antiferromagnetic"}, "notes_on_the_results": {"notes": ["The free electrons' plasma energy is 3.52 eV (3.4 across c and 3.8 along c). The plasmon is given for light polarised along c, where the crystal conducts best. That polarisation's ε₁ first rises through zero at 1.84 eV, but with an ε₂ of 13 that is too damped to count as a plasmon. The lowest zero that is sharp, or has little loss, is the plasmon at 8.80 eV.", "Up to 8 eV, the mean ε₂ of the transitions between bands has a local peak of 8.4 at 7.0 eV. For light polarised along c, the ε₂ of the transitions between bands is already over 1 at 0.3 eV, the lowest energy that is looked at, so no onset is given. A clear window, in which it stays under 1 just above the plasmon, is looked for only where the plasmon lies under 5 eV.", "At 633 nm, by axis, ε is 0.30 + 20i across c and 1.4 + 15i along c. Depending on the polarisation, the reflectance runs from 47 to 55%, a contrast of 8 points.", "The absorption of a small sphere of it in water has no strong, clear peak between 0.5 and 5 eV, but rises to 54 μm² per μm³ by 5 eV. The sphere's plasmon needs ε₁ near −3.5 and a small ε₂.", "From 0.77 eV to 2.61 eV, ε₁ is negative for one polarisation and positive for another, and that is the widest of several such stretches. But to count as hyperbolic it has to be larger in size than ε₂ in both, and no such range is 0.05 eV wide. Within that stretch it comes nearest at 1.12 eV, where ε is 4.5 + 30i across c and −18 + 28i along c.", "The order of its spins splits polarisations that the structure makes alike, so its contrast between polarisations and any hyperbolic range may owe something to that order, and aren't given as values.", "The remaining notes are on the crystal's structure and ground state.", "A non-collinear magnetic order, of which none was calculated, is likely to be lower.", "In its magnetic order, a distortion strains the crystal by up to 0.7%, which is averaged out in the structure that is given."]}, "run_times": {"this_property": ["r²SCAN single point with independent-particle optics (10 atoms, 768 k-points, 384-point k-mesh for the optics, 131 bands, k·p interpolation between the k-points, spin-polarised): 97 s on 16 vCPUs (Intel Xeon)."]}}